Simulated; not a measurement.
{"formula": "K3TlNp2S6", "space_group": "C2/m", "property": "magnetic ground state among collinear orders", "method": {"name": "r²SCAN+rVV10", "program": "dft", "known_error": "On compounds of Ce, Yb and the actinides in our tests, it told rightly whether a magnet has a net moment or is an antiferromagnet in 29 of 41, and gave moments to 30 of 43 that have no magnetic order."}, "notes": ["The moments are spins alone, and a site's is that within a sphere whose radius is about 0.4 of its atom's shortest bond.", "A label such as S2 counts that element's sites, in the structure's order.", "The values with spin–orbit coupling rest on a further run, with no atom moved and the spins started along c. All the others leave it out. A small change in an actinide's spin doesn't show that the coupling matters little.", "A partly filled 5f shell has several states in r²SCAN, and a calculation can end in one that is up to 0.1 eV per atom above the lowest, with another gap and another ranking of the magnetic orders.", "The moments on neptunium are the spins alone, without the orbital moment, which opposes the spin and is usually as large or larger. The real moments on neptunium, and their order, may be quite different, or they may vanish.", "The fillings of the 5f orbitals in these states weren't compared, so some of the difference between them may not be a coupling of the spins.", "r²SCAN puts the filled 5f levels of neptunium too high and the empty ones too low, so the real gap may be much wider than r²SCAN's."], "caution": "Some of these results are doubtful; see the notes after them.", "values": {"magnetic_order": "antiferromagnetic", "kind_of_order_is_decided_in_this_method": true, "net_moment_μB_per_formula_unit": 0.0, "site_moments_μB": {"Np": [2.87, -2.87], "S2": [0.03, -0.03], "S3": [0.06, -0.06]}, "with_spin_orbit": {"sizes_of_spin_moments_μB": {"Np": 2.7}}, "without_it_on_the_same_k_points": {"sizes_of_spin_moments_μB": {"Np": 2.87}}, "list_of_orders": [{"order": "spins opposed in all of the Np–Np pairs at 4.12 Å, half at 4.14 Å and 2/3 at 7.52 Å", "energy_meV_per_magnetic_atom": -95}, {"order": "the ground state's order (spins opposed in all of the Np–Np pairs at 4.12 Å, half at 4.14 Å and 1/3 at 7.52 Å)", "energy_meV_per_magnetic_atom": -95}, {"order": "spins opposed in none of the Np–Np pairs at 4.12 Å, all at 4.14 Å and all at 7.52 Å", "energy_meV_per_magnetic_atom": -40}, {"order": "spins opposed in none of the Np–Np pairs at 4.12 Å, none at 4.14 Å and 1/3 at 7.52 Å", "energy_meV_per_magnetic_atom": -8.1}, {"order": "parallel spins", "energy_meV_per_magnetic_atom": 0}]}, "structure": {"cell": {"a": 18.527, "b": 4.124, "c": 8.832, "beta": 103.34}, "sites": [["K", "2a", 0, 0, 0], ["K", "4i", 0.3488, 0, 0.6591], ["Tl", "2c", 0, 0, 0.5], ["Np", "4i", 0.3306, 0, 0.1648], ["S", "4i", 0.176, 0, 0.6366], ["S", "4i", 0.1776, 0, 0.0552], ["S", "4i", 0.4717, 0, 0.2323]], "relaxed_in": "r²SCAN+rVV10", "starting_structure": "a calculated one from the Alexandria database"}, "ground_state": {"method": "r²SCAN+rVV10", "program": "dft", "energy_above_hull_meV_per_atom": 33}, "notes_on_the_results": {"notes": ["By their coarse meshes of k-points, the list's energies can be several meV off.", "Spins are opposed in all of the Np–Np pairs at 4.12 Å and in half at 4.20 Å. The spins form (110) layers 1.4 to 2.7 Å apart, two up and two down.", "This is the lowest state found from ten collinear starts. The list's distances and energies, per Np, are from rougher runs with fewer k-points, on the structure relaxed from parallel spins. With the two compared states relaxed and with the full k-points, this state lies 102 meV per Np below parallel spins. The list leaves out further states, from −7.7 up."]}}